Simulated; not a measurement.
{"fragment": "CCHCHC", "formula": "C4H2", "face": "Ru(0001)", "about": "Part of a network of reactions for the thermal atomic layer deposition of Ru on itself. The slab was cut from the crystal at rev-vdW-DF2's lattice (a = 2.711, c = 4.276 Å), and is 6.4 Å thick, with its lowest 50% of atoms held. In rev-vdW-DF2's tests of this slab with Cl, CO and an adatom, a finer k-mesh than the energies' moved an energy of adsorption by up to 0.01 eV (0.5%), a wider cell (where the site was the same) by 0.01 eV (0.6%), and more held layers by 0.07 eV (3.3%), where the percentages are of those energies' mean size.", "method": "Plane-wave PAW DFT. rev-vdW-DF2 made the structures and vibrations, from starts that learned potentials proposed, and r²SCAN+rVV10, optB88-vdW and RPBE are single points on those structures. optB88-vdW is close kin to rev-vdW-DF2, so their agreement shows little, and RPBE has no dispersion, so it binds large fragments too weakly. A star marks what is adsorbed. Each fragment is alone in its cell on a clean face, where a film that grows is crowded and rough. Energies are electronic, with no zero-point energy unless they say so. The slab is Ru64, with its lowest 32 atoms held, in a cell of 1.02 nm² by 22.5 Å, with a dipole correction. Its k-mesh is 2×2 shifted for structures and 3×3 shifted for energies, which are extrapolated from a Gaussian smearing of 0.2 eV. Each energy had a search for lower electronic states. rev-vdW-DF2's also tested for a magnet, and the other methods have spin only where it found one. Free molecules and solids were relaxed in rev-vdW-DF2 too, in cells and meshes of their own, and each method has one cutoff for them and the slab. Atoms count as bonded within 1.22 times the sum of their covalent radii plus 0.1 Å, and hollows of different stacking aren't told apart. Wavenumbers are with the slab held still, so by the reduced mass the stretch of a bond to one of its atoms is too low, by up to about half where that atom is much the lighter.", "search": "The learned potential PET-MAD relaxed 56 starts, which were made by docking it at random sites. It then tried 32 changes to the lowest. Another learned potential relaxed 96 more starts. DFT relaxed 2 of the proposed structures.", "known_errors": ["Against 9 binding energies of H, O and small molecules on Ru, Rh and Ir, derived from measurements, the mean absolute error was 0.33 eV (29% of the mean size) in rev-vdW-DF2, 0.49 (43%) in r²SCAN+rVV10, 0.33 (29%) in optB88-vdW and 0.29 (25%) in RPBE. In rev-vdW-DF2, all of them were too strong. RPBE's error is mostly that of NH₃ and two alkanes, which it binds too weakly or not at all. In rev-vdW-DF2, 7 differences between them of over 0.2 eV (0.61 on average) were 25% off, and 100% had the right sign. So rev-vdW-DF2 missed our pass mark (0.2 eV and 25%, with differences under 50% off and 85% right in sign). Trends between faces are barely tested. No measured case had a halogen, a precursor or a large ligand, or was on Mo or a compound.", "A random 75 early fragments were searched again, about three times as hard and from another seed. In rev-vdW-DF2 that found a state over 0.1 eV lower (3% of a mean formation energy) in 6 of them, by at most 0.8 eV. The larger ones among them had had about 50 to 65 starts on PET-MAD, where later ones have 112."], "first_starts_that_became_something_else_on_PET-MAD": {"CHCHCC*": 2}, "formation_energy_eV": {"reaction": "4 CH4(g) → CCHCHC* + 7 H2(g)", "rev-vdW-DF2": 3.38, "r²SCAN+rVV10": 3.81, "optB88-vdW": 3.55, "RPBE": 4.8, "range": "1.42 eV, 37% of their mean size (0.43 eV without RPBE)", "signs": "agree"}, "in_rev-vdW-DF2": {"bonded": "C to 3 Ru (×2); C to 1 Ru (×2)", "bonds_to_the_slab_Å": {"C1–Ru(s)": [2.01, 2.02, 2.08], "C2–Ru(s)": [2.34], "C4–Ru(s)": [2.34], "C6–Ru(s)": [2.01, 2.03, 2.08]}, "own_bonds_Å": {"C1–C2": 1.43, "C2–H3": 1.09, "C2–C4": 1.47, "C4–H5": 1.09, "C4–C6": 1.43}, "bader_charge_e": -0.99, "bader_charges_e": {"C1": -0.49, "C2": -0.07, "H3": 0.07, "C4": -0.07, "H5": 0.07, "C6": -0.49}, "work_function_eV": {"clean": 5.3, "with_it": 4.96}, "d_band_centre_of_the_bonded_atoms_when_clean_eV": -1.46, "largest_move_of_a_slab_atom_Å": 0.12, "wavenumbers_cm-1": "220 244 349 372 438 492 504 519 732 740 811 965 1114 1155 1245 1333 3044 3058", "poses_and_their_eV_above_it_on_the_structures_mesh": [["C to 3 Ru (×2); C to 1 Ru (×2)", 0.0], ["C to 3 Ru (×2); C to 1 Ru (×2)", 0.45]], "structure_Å": "C1 0.00 0.00 1.32; C2 0.59 0.96 2.20; H3 0.03 1.50 2.97; C4 2.06 0.96 2.20; H5 2.61 1.50 2.97; C6 2.64 0.00 1.32; Ru(s) -1.42 -0.76 0.12; Ru(s) -0.02 1.65 0.05; Ru(s) 1.32 -0.84 0.04; Ru(s) 2.66 1.66 0.05; Ru(s) 4.06 -0.76 0.11"}, "run_times": ["a search for a fragment's poses with the learned potential PET-MAD (70 atoms): 172 s on 16 vCPUs (AMD EPYC).", "relaxations with a learned potential, and not DFT (70 atoms): 14 s on one shared H100.", "rev-vdW-DF2 relaxation of a slab, 3 runs (64 to 70 atoms): 29 to 54 s each on 16 vCPUs (AMD EPYC).", "rev-vdW-DF2 single point on a slab, with a search for lower electronic states, 3 runs (64 to 70 atoms): 16 to 310 s each on 16 vCPUs (AMD EPYC).", "r²SCAN+rVV10 single point on a slab, with a search for lower electronic states, 2 runs (64 to 70 atoms): 130 to 141 s each on 16 vCPUs (AMD EPYC).", "optB88-vdW single point on a slab, with a search for lower electronic states, 2 runs (64 to 70 atoms): 32 to 37 s each on 16 vCPUs (AMD EPYC).", "RPBE single point on a slab, with a search for lower electronic states, 2 runs (64 to 70 atoms): 24 to 33 s each on 16 vCPUs (AMD EPYC).", "rev-vdW-DF2 force constants of an adsorbate by finite differences in the DFT code (70 atoms): 538 s on 16 vCPUs (AMD EPYC)."]}